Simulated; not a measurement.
{"formula": "TiO2", "space_group": "I4_1/amd", "property": "a dopant's or impurity's charge states, levels and formation energy", "of": {"defect": "Pb on Ti's site"}, "series": ["Guests on Ti's site in TiO2 (I4_1/amd)", "Pb on Ti's site in different crystals"], "results": {"r²SCAN": {"method": {"name": "r²SCAN supercell at one k-point, searched from several starting structures in PBEsol, corrected for its size, and set against HSE06's band edges, with the energies of the states that are stable or nearly so from a larger supercell of 144 atoms", "program": "VASP 6.6.1 for the supercells and the alignment of the band edges, and our DFT code for the host's permittivities, gap in HSE06 and competing phases, with our own scripts for the search, the relaxations and the size correction", "known_error": "As it's run here, against 16 measured levels of s and p elements on a site (12 in Si or Ge), this method was 0.09 eV off on average, or 7% of the gap (34% at worst), where guessing mid-gap is 31% off. That passed our mark. It gave no value for 2 more. The tests of the method as it's run here weren't blind: the calculation, and our rules for which values count, were refined after results on those cases had been seen, though nothing was fitted to them. Formation energies were checked only for 8 interstitial 3d metals in Si, and were 0.43 eV (16%) from measured ones on average, and mostly too low.", "formation_energies": "They are VASP's, all lowered by 0.05 eV, which is our DFT code's difference from it on single points at a charge of 0, each with its own elements. That is because VASP's PAW files here are lighter. At a charge of +3 the shifted energy still lies about 0.20 eV above our DFT code's."}, "values": {"host_band_gap_in_HSE06_eV": 3.63, "stable_charges": [0, -2], "further_charges_may_be_stable": true, "transition_levels": [{"charges": "0/-2", "above_valence_band_eV": 3.32, "below_conduction_band_eV": 0.32}], "formation_energy_with_fermi_level_at_valence_band_top_eV": {"0": 2.1, "-1": 5.56, "-2": 8.74}, "formation_energy_with_fermi_level_in_mid_gap_eV": 2.1, "growth_for_these_energies": {"favours_the_defect": "most", "chemical_potentials_from_elements_at_0_K_eV": {"Pb": -1.73, "Ti": -7.8}, "in_equilibrium_with": ["O₂ gas at 1000 K and 1 bar", "solid PbTi₃O₇ from the Materials Project"]}}, "bader_charges": {"method": "Bader's partition of r²SCAN's density in our DFT code, on VASP's structures and spins, in units of e. They are usually much smaller than formal charges.", "by_the_cell's_charge": {"+4": {"guest": 2.2, "atom_that_it_replaces": 2.37, "nearest_neighbours": [{"element": "O", "count": 5, "mean_charge": -1.02, "in_the_perfect_crystal": -1.19}]}, "+3": {"guest": 2.21, "atom_that_it_replaces": 2.37, "nearest_neighbours": [{"element": "O", "count": 5, "mean_charge": -1.13, "in_the_perfect_crystal": -1.19}]}, "+1": {"guest": 2.28, "atom_that_it_replaces": 2.37, "nearest_neighbours": [{"element": "O", "count": 6, "mean_charge": -1.1, "in_the_perfect_crystal": -1.19}]}, "0": {"guest": 2.31, "atom_that_it_replaces": 2.37, "nearest_neighbours": [{"element": "O", "count": 6, "mean_charge": -1.17, "in_the_perfect_crystal": -1.19}]}, "−2": {"guest": 1.57, "atom_that_it_replaces": 2.37, "nearest_neighbours": [{"element": "O", "count": 6, "mean_charge": -1.16, "in_the_perfect_crystal": -1.19}]}}}, "second_code": {"method": "Our DFT code repeated the stable states in r²SCAN as single points on VASP's structures and spins, with its own PAW files and its own energies of the elements. It then searched each for a lower electronic state, with the spin free and the atoms held. The structures, the band edges, any change in a larger supercell and any hydrogen-like estimate are taken from the first calculation, so those aren't checked.", "levels_above_valence_band": {"(0/−2)": {"VASP_eV": 3.32, "dft_eV": 3.28, "difference_as_percent_of_the_gap": -0.9}}, "formation_energy_from_the_elements_in_mid_gap": {"VASP_eV": 8.23, "dft_eV": 8.18, "difference_as_percent": -0.6}, "search_by_charge": {"+4": "It found no state more than 0.05 eV lower.", "+3": "It found no state more than 0.05 eV lower.", "+1": "It found no state more than 0.05 eV lower.", "0": "It found no state more than 0.05 eV lower.", "−2": "It found no state more than 0.05 eV lower."}}}, "HSE06": {"method": {"name": "HSE06 supercell at one k-point, with the atoms relaxed from where r²SCAN left them after a search in PBEsol, and corrected for its size, with r²SCAN's changes of energy in a larger supercell of 144 atoms", "program": "Our DFT code, after the semilocal runs in VASP 6.6.1, with our own scripts for the search, the relaxations and the size correction", "known_error": "As it's run here, against 18 measured levels of s and p elements on a site (13 in Si or Ge), this method was 0.08 eV off on average, or 9% of the gap (36% at worst), and mostly too high, where guessing mid-gap is 32% off. That passed our mark. The tests of the method as it's run here weren't blind: the calculation, and our rules for which values count, were refined after results on those cases had been seen, though nothing was fitted to them."}, "values": {"host_band_gap_eV": 3.67, "stable_charges": null, "transition_levels": [{"charges": "+3/0", "above_valence_band_eV": null, "below_conduction_band_eV": null}, {"charges": "0/-2", "above_valence_band_eV": 3.42, "below_conduction_band_eV": 0.25}]}}, "DD-RSH-CAM": {"method": {"name": "DD-RSH-CAM supercell at one k-point, with the atoms relaxed from where r²SCAN left them after a search in PBEsol, and corrected for its size, with r²SCAN's changes of energy in a larger supercell of 144 atoms", "program": "Our DFT code, after the semilocal runs in VASP 6.6.1, with our own scripts for the search, the relaxations and the size correction", "known_error": "As it's run here, against 16 measured levels of s and p elements on a site (13 in Si or Ge), this method was 0.10 eV off on average, or 10% of the gap (42% at worst), and mostly too high, where guessing mid-gap is 31% off. That passed our mark. It gave no value for 2 more. The tests of the method as it's run here weren't blind: the calculation, and our rules for which values count, were refined after results on those cases had been seen, though nothing was fitted to them."}, "values": {"host_band_gap_eV": 4.66, "stable_charges": null, "transition_levels": [{"charges": "+3/+1", "above_valence_band_eV": null, "below_conduction_band_eV": null}, {"charges": "+1/0", "above_valence_band_eV": null, "below_conduction_band_eV": null}, {"charges": "0/-2", "above_valence_band_eV": 4.06, "below_conduction_band_eV": 0.6}]}}}, "agreement": "This defect has no settled list of stable charges in HSE06 or DD-RSH-CAM, so the functionals aren't compared on those, or on whether it has donor or acceptor levels. The one level that can be compared is (0/−2): r²SCAN, HSE06 and DD-RSH-CAM put it 91%, 93% and 87% of the way up their gaps, and differ by 6% of the gap. Levels that aren't settled in HSE06 and DD-RSH-CAM are left out of this comparison, and may differ more. These results aren't independent: the hybrids start from r²SCAN's structures and spins, or from each other's, and try no other charge, and r²SCAN takes HSE06's band edges.", "formation_energy_from_the_elements_in_mid_gap": {"about": "The guest comes from its element at 0 K, and any atom that it replaces returns to its own, so no compound limits their chemical potentials. The Fermi level is in the middle of HSE06's gap, and each method has its own lowest charge there. The elements have r²SCAN's structures and magnetic orders in each method, but for weak moments and moves worth under 0.05 eV, and any change that r²SCAN found in a larger supercell is added in each. Unless it's noted otherwise, the r²SCAN and rev-vdW-DF2 values are VASP's, shifted by our DFT code's difference from it on single points in r²SCAN. The HSE06 value comes from the same code and supercells as its levels, with no dispersion forces. The rev-vdW-DF2 value comes from single points in VASP on r²SCAN's structures and spins, at each charge within 0.5 eV of the lowest in r²SCAN. HSE06's and rev-vdW-DF2's formation energies haven't been checked against measurements. HSE06's value rests on elemental Ti, and a hybrid is poorly suited to a metal with partly filled d bands.", "r²SCAN": {"program": "VASP, shifted towards our DFT code", "charge": 0, "energy_eV": 8.18}, "HSE06": {"program": "our DFT code", "charge": 0, "energy_eV": 8.29, "by_charge_with_fermi_level_at_valence_band_top_eV": {"0": 8.29, "−2": 15.12}}, "rev-vdW-DF2": {"program": "VASP, shifted towards our DFT code", "charge": 0, "energy_eV": 8.06}, "agreement": {"on_the_sign": "they agree", "spread_eV": 0.23, "spread_as_percent_of_the_mean_size": 3}}, "explaining_quantities": {"about": "These are for the first supercell, and the charges that came out stable, except those whose energy is only an estimate. Each functional relaxes from the last one's structure, and stops once it's predicted to gain under 8 meV more (16 in r²SCAN, after its first step), so distances may be a few hundredths of an Å off its own minimum, or still the last one's. One k-point can split bonds that should be equal, by as much as 6% for a soft centre in a narrow gap, and so a splitting of that size doesn't show a real distortion. A guest's move off its site may be false too. Orbitals are Kohn–Sham ones at the supercell's one k-point, which misses the band edges, and count from that functional's own valence-band top with no correction for the cell's charge, so they aren't transition levels. The nearest atoms needn't all be bonded.", "host_band_edges_on_r²SCAN's_structure_with_the_mean_potentials_aligned": {"r²SCAN": {"valence_band_top_eV": 0.0, "conduction_band_bottom_eV": 2.51}, "HSE06": {"valence_band_top_eV": -0.63, "conduction_band_bottom_eV": 3.0}}, "host_static_permittivity_in_r²SCAN_principal_values": [27.2, 58.1, 58.1], "r²SCAN": {"moments_and_shares": "within VASP's atomic spheres", "nearest_atoms_of_the_replaced_atom_Å": {"O": [1.93, 1.93, 1.93, 1.93, 1.99, 1.99]}, "by_charge": {"+4": {"is_settled": false, "nearest_atoms_Å": {"O": [2.04, 2.04, 2.05, 2.06, 2.28, 2.63]}, "guest_off_its_site_Å": 0.17, "largest_move_of_a_host_atom_Å": 1.42, "the_cell's_moment_μB": 0, "highest_filled_orbital": {"eV": -0.06, "percent_on_the_guest": 0}, "lowest_empty_orbital": {"eV": 2.67, "percent_on_the_guest": 10}}, "+3": {"is_settled": false, "nearest_atoms_Å": {"O": [2.06, 2.07, 2.07, 2.08, 2.13, 2.75]}, "guest_off_its_site_Å": 0.04, "largest_move_of_a_host_atom_Å": 1.33, "the_cell's_moment_μB": 1, "moment_on_the_guest_μB": 0.0, "highest_filled_orbital": {"eV": -0.03, "percent_on_the_guest": 0}, "lowest_empty_orbital": {"eV": 0.88, "percent_on_the_guest": 0}}, "+1": {"is_settled": false, "nearest_atoms_Å": {"O": [2.07, 2.07, 2.08, 2.08, 2.17, 2.28]}, "guest_off_its_site_Å": 0.03, "largest_move_of_a_host_atom_Å": 0.32, "the_cell's_moment_μB": 1, "moment_on_the_guest_μB": -0.01, "highest_filled_orbital": {"eV": -0.09, "percent_on_the_guest": 0}, "lowest_empty_orbital": {"eV": 0.67, "percent_on_the_guest": 0}}, "0": {"nearest_atoms_Å": {"O": [2.06, 2.06, 2.06, 2.06, 2.14, 2.15]}, "guest_off_its_site_Å": 0.0, "largest_move_of_a_host_atom_Å": 0.16, "the_cell's_moment_μB": 0, "highest_filled_orbital": {"eV": -0.07, "percent_on_the_guest": 0}, "lowest_empty_orbital": {"eV": 2.98, "percent_on_the_guest": 0}}, "-2": {"nearest_atoms_Å": {"O": [2.2, 2.2, 2.2, 2.2, 2.39, 2.4]}, "guest_off_its_site_Å": 0.01, "largest_move_of_a_host_atom_Å": 0.41, "the_cell's_moment_μB": 0, "highest_filled_orbital": {"eV": 2.04, "percent_on_the_guest": 30}, "lowest_empty_orbital": {"eV": 2.99, "percent_on_the_guest": 0}}}}, "HSE06": {"moments_and_shares": "Hirshfeld's and Voronoi's, in our DFT code", "nearest_atoms_of_the_replaced_atom_Å": {"O": [1.94, 1.94, 1.93, 1.93, 1.98, 1.98]}, "by_charge": {"+4": {"is_settled": false, "nearest_atoms_Å": {"O": [2.02, 2.03, 2.03, 2.05, 2.29, 2.65]}, "guest_off_its_site_Å": 0.2, "largest_move_of_a_host_atom_Å": 1.43, "the_cell's_moment_μB": 0, "highest_filled_orbital": {"eV": 0.05, "percent_on_the_guest": 0}, "lowest_empty_orbital": {"eV": 4.09, "percent_on_the_guest": 24}}, "+3": {"is_settled": false, "nearest_atoms_Å": {"O": [2.03, 2.05, 2.07, 2.08, 2.08, 2.85]}, "guest_off_its_site_Å": 0.09, "largest_move_of_a_host_atom_Å": 1.38, "the_cell's_moment_μB": 1, "moment_on_the_guest_μB": 0.0, "highest_filled_orbital": {"eV": -0.06, "percent_on_the_guest": 0}, "lowest_empty_orbital": {"eV": 2.6, "percent_on_the_guest": 1}}, "0": {"is_settled": false, "nearest_atoms_Å": {"O": [2.08, 2.08, 2.08, 2.08, 2.13, 2.14]}, "guest_off_its_site_Å": 0.0, "largest_move_of_a_host_atom_Å": 0.16, "the_cell's_moment_μB": 0, "highest_filled_orbital": {"eV": -0.09, "percent_on_the_guest": 0}, "lowest_empty_orbital": {"eV": 4.17, "percent_on_the_guest": 0}}, "-2": {"is_settled": false, "nearest_atoms_Å": {"O": [2.23, 2.23, 2.23, 2.23, 2.39, 2.4]}, "guest_off_its_site_Å": 0.01, "largest_move_of_a_host_atom_Å": 0.42, "the_cell's_moment_μB": 0, "highest_filled_orbital": {"eV": 2.26, "percent_on_the_guest": 30}, "lowest_empty_orbital": {"eV": 4.17, "percent_on_the_guest": 0}}}}, "DD-RSH-CAM": {"moments_and_shares": "Hirshfeld's and Voronoi's, in our DFT code", "nearest_atoms_of_the_replaced_atom_Å": {"O": [1.94, 1.94, 1.94, 1.94, 1.96, 1.96]}, "by_charge": {"+4": {"is_settled": false, "nearest_atoms_Å": {"O": [2.01, 2.01, 2.03, 2.04, 2.3, 2.65]}, "guest_off_its_site_Å": 0.2, "largest_move_of_a_host_atom_Å": 1.43, "the_cell's_moment_μB": 0, "highest_filled_orbital": {"eV": 0.03, "percent_on_the_guest": 0}, "lowest_empty_orbital": {"eV": 5.0, "percent_on_the_guest": 26}}, "+3": {"is_settled": false, "nearest_atoms_Å": {"O": [2.01, 2.05, 2.05, 2.07, 2.08, 2.94]}, "guest_off_its_site_Å": 0.13, "largest_move_of_a_host_atom_Å": 1.42, "the_cell's_moment_μB": 1, "moment_on_the_guest_μB": 0.0, "highest_filled_orbital": {"eV": -0.09, "percent_on_the_guest": 0}, "lowest_empty_orbital": {"eV": 3.86, "percent_on_the_guest": 1}}, "+1": {"is_settled": false, "nearest_atoms_Å": {"O": [2.07, 2.07, 2.08, 2.08, 2.11, 2.27]}, "guest_off_its_site_Å": 0.0, "largest_move_of_a_host_atom_Å": 0.31, "the_cell's_moment_μB": 1, "moment_on_the_guest_μB": 0.01, "highest_filled_orbital": {"eV": -0.12, "percent_on_the_guest": 0}, "lowest_empty_orbital": {"eV": 3.54, "percent_on_the_guest": 1}}, "0": {"is_settled": false, "nearest_atoms_Å": {"O": [2.08, 2.08, 2.08, 2.08, 2.12, 2.12]}, "guest_off_its_site_Å": 0.0, "largest_move_of_a_host_atom_Å": 0.16, "the_cell's_moment_μB": 0, "highest_filled_orbital": {"eV": -0.09, "percent_on_the_guest": 0}, "lowest_empty_orbital": {"eV": 5.15, "percent_on_the_guest": 0}}, "-2": {"is_settled": false, "nearest_atoms_Å": {"O": [2.24, 2.24, 2.24, 2.24, 2.39, 2.39]}, "guest_off_its_site_Å": 0.01, "largest_move_of_a_host_atom_Å": 0.43, "the_cell's_moment_μB": 0, "highest_filled_orbital": {"eV": 2.62, "percent_on_the_guest": 32}, "lowest_empty_orbital": {"eV": 5.16, "percent_on_the_guest": 0}}}}}, "structure": {"host": {"relaxed_in": "r²SCAN", "relaxed_by": "our DFT code", "origin_choice": 2, "cell": {"a": 3.778, "c": 9.58}, "sites": [["Ti", "4a", 0, 0.75, 0.125], ["O", "8e", 0, 0.25, 0.0823]], "starting_structure": "a measured one from the Crystallography Open Database"}, "defect_in_r²SCAN": {"supercell_vectors_Å": [[0.0, 0.0, 9.58], [-7.555, 7.555, 0.0], [-9.444, -1.889, 4.79]], "the_16_nearest_atoms_from_the_guest_by_charge_Å": {"+4, not settled": [["O", 0.31, 1.94, -0.55], ["O", 0.1, -0.29, -2.02], ["O", -1.98, -0.17, 0.49], ["O", 0.14, -0.11, 2.05], ["O", 2.05, -0.91, 0.36], ["O", 1.51, -2.14, -0.28], ["Ti", -1.97, -0.09, 2.45], ["Ti", 0.06, 1.95, -2.49], ["Ti", 2.0, -0.19, 2.52], ["Ti", 0.13, -2.07, -2.65], ["O", -1.79, 1.74, -2.82], ["Ti", 0.16, 3.77, 0.0], ["O", -1.82, 1.78, 2.79], ["Ti", -3.81, -0.11, -0.05], ["O", 1.93, 1.69, -2.85], ["O", -1.76, -1.97, 2.78]], "+3, not settled": [["O", -2.0, -0.12, 0.49], ["O", 0.05, 2.0, -0.52], ["O", 0.05, -0.24, -2.05], ["O", 2.01, -0.09, 0.5], ["O", 0.02, -0.05, 2.13], ["O", 1.23, -2.45, -0.24], ["Ti", -1.94, 0.02, 2.48], ["Ti", 1.98, -0.04, 2.47], ["Ti", 0.02, 2.02, -2.45], ["Ti", 0.05, -2.01, -2.67], ["Ti", 0.11, 3.82, 0.01], ["O", 1.88, 1.79, -2.8], ["O", -1.85, 1.84, -2.8], ["Ti", -3.83, -0.01, -0.01], ["Ti", 3.84, -0.06, -0.01], ["O", -1.9, 1.89, 2.82]], "+1, not settled": [["O", -2.0, 0.01, 0.53], ["O", 0.01, -2.01, -0.53], ["O", 2.01, -0.02, 0.53], ["O", -0.01, 2.01, -0.53], ["O", 0.0, 0.0, -2.17], ["O", 0.0, -0.01, 2.28], ["Ti", 0.03, -1.93, -2.51], ["Ti", -0.04, 1.93, -2.51], ["Ti", -2.07, 0.02, 2.48], ["Ti", 2.08, -0.02, 2.49], ["O", -1.82, -1.85, 2.76], ["O", 1.83, 1.85, 2.76], ["Ti", -3.83, 0.01, -0.03], ["Ti", 0.02, -3.84, -0.04], ["Ti", 3.84, -0.01, -0.04], ["Ti", -0.01, 3.84, -0.04]], "0": [["O", 0.01, -2.0, -0.5], ["O", 2.0, 0.0, 0.51], ["O", -0.02, 2.0, -0.51], ["O", -2.0, 0.0, 0.52], ["O", 0.0, 0.0, -2.14], ["O", 0.0, 0.0, 2.15], ["Ti", 0.01, -1.94, -2.47], ["Ti", 1.93, -0.01, 2.49], ["Ti", -0.01, 1.94, -2.48], ["Ti", -1.95, 0.01, 2.48], ["Ti", -3.82, 0.01, 0.01], ["Ti", 0.01, -3.82, 0.0], ["Ti", 3.82, -0.01, 0.01], ["Ti", -0.01, 3.82, 0.0], ["O", 1.88, 1.92, -2.81], ["O", -1.88, -1.93, -2.81]], "-2": [["O", 0.05, -2.1, -0.64], ["O", 2.1, -0.1, 0.64], ["O", -2.1, 0.07, 0.63], ["O", -0.08, 2.1, -0.64], ["O", 0.0, -0.01, 2.39], ["O", 0.0, 0.0, -2.4], ["Ti", 1.89, -0.02, 2.51], ["Ti", -1.9, 0.02, 2.51], ["Ti", -0.02, 1.89, -2.52], ["Ti", 0.01, -1.9, -2.51], ["Ti", 3.83, -0.02, 0.07], ["Ti", -0.02, 3.83, -0.07], ["Ti", -3.83, 0.02, 0.06], ["Ti", 0.02, -3.83, -0.07], ["O", -1.95, -1.85, 2.82], ["O", 1.95, 1.85, 2.83]]}}}, "notes": {"on all the methods": ["Charges from +4 to −2 were calculated, in a supercell of 72 atoms whose images lie 9.6 Å apart. There, at one mean-value k-point, away from Γ, VASP relaxed 80 defect structures with PBEsol, and then, with r²SCAN, the best at each charge that the defect held. A relaxation stops, often at its first step in the second functional, once it is predicted to gain under 4 meV more in the first or 8 meV in the second (16 after its first step), and that gain is counted. One that runs out of steps may have up to 50 meV left. The size correction (after Kumagai and Oba) uses a static permittivity of 27 to 58 by axis. Of the structures in PBEsol, 40 began from random distortions, at charges of +4, +3, +1, 0, −1 and −2, and 24 of these came to no usable end. Where PBEsol left other forms near the best there, the lowest few were relaxed in r²SCAN too. Last, five in PBEsol began from the best structure of a nearby charge, which led to a lower state at a charge of +2. That stage, with its finds carried to nearby charges, lowered the first supercell's own state by 0.78 eV at +2.", "An electron that might trap itself beside it wasn't sought.", "This Pb has no valence electron left to give once the defect's charge is 0, so at +4 the further holes are on the host's atoms.", "Only the nearest neighbours are listed, so longer bonds may be left out.", "Every value leaves out spin–orbit coupling, which in r²SCAN hardly changes the host's gap.", "The host was relaxed with its symmetry kept. On a coarser k-mesh that both codes took, VASP's gap with the supercell's PAW files differs from our DFT code's in HSE06 by −0.082 eV (−2.3%), and in DD-RSH-CAM by −0.095 eV (−2.1%). The conduction-band bottom is set by our DFT code's gap, so depths below it from VASP's cells would change by as much against VASP's own.", "DD-RSH-CAM's share of exact exchange comes from the electronic permittivity in r²SCAN, and wasn't made self-consistent. Fitted to the screening in the random-phase approximation on r²SCAN's bands, its inverse range is 1.39 Å⁻¹.", "The search can still miss a lower structure. In 91 settled defects of a random sample, twelve further random starting structures at each charge that they held lowered the least energy at some Fermi level by over 0.1 eV in 11, in r²SCAN's first supercell. The median of those falls was 0.4 eV (17% of the gap), and the largest 1.9 eV. Counting unstable charges too, 27 of 424 states fell by over 0.1 eV. This record's values include no such further random structures.", "To scale any error here, 0.1 eV is 2.8% of this crystal's gap in HSE06. The tests and other runs of ours that the methods' notes cite mostly used earlier builds of the programs."], "on r²SCAN": ["Aligned by the mean electrostatic potential, HSE06's valence-band top lies 0.63 eV below r²SCAN's, and its conduction-band bottom 0.49 eV above r²SCAN's, whose gap is 2.51 eV with the supercell's settings. Unless it is said below, a deep level stays put while those edges move, so its depth changes by that edge's shift.", "With r²SCAN, VASP also relaxed the states that are stable or nearly so in a larger supercell, of 144 atoms whose images lie 12.2 Å apart, and corrected them likewise. That changed their energies by +0.20 eV at +4, +0.01 eV at +3, −0.03 eV at +2, −0.03 eV at +1, 0.00 eV at +1 with the hole trapped, −0.03 eV at 0, −0.01 eV at −1 and +0.05 eV at −2. The results include those changes, while the structures and the relaxation that follows a capture are the first cell's. Any other charge takes the change of the nearest one that was repeated without a trapped carrier. Counting from the valence-band top, the first cell alone gave (+4/+3) at 0.51 eV; (+3/+1) at 0.71 eV; (+1/0) at 0.73 eV; (0/−2) at 3.27 eV. Not all of that is settled. A still larger cell might move (+4/+3) by up to as much again, either way.", "The level (0/−2) takes more than one electron at once (negative U), and there the charge −1 lies 0.14 eV higher.", "At a charge of 0, it has 6 O at 2.06 to 2.15 Å, where Ti had 6 O at 1.93 to 1.99 Å. At a charge of +1, with one unpaired electron and 61% of the atoms' spin on one O, it has 6 O at 2.07 to 2.28 Å, where Ti had 6 O at 1.93 to 1.99 Å. At a charge of −2, it has 6 O at 2.20 to 2.40 Å, where Ti had 6 O at 1.93 to 1.99 Å. At a charge of +3, with one unpaired electron and 78% of the atoms' spin on two O, it has 5 O at 2.06 to 2.13 Å, where Ti had 6 O at 1.93 to 1.99 Å (of which 1 O is now 2.75 Å away), and one O atom has moved 1.3 Å off its site, and two O have formed a bond of 1.34 Å. At a charge of +4, it has 5 O at 2.04 to 2.28 Å, where Ti had 6 O at 1.93 to 1.99 Å (of which 1 O is now 2.63 Å away), and one O atom has moved 1.4 Å off its site, and two O have formed a bond of 1.44 Å.", "The following capture's numbers are only for information, and aren't settled, since the energy of one of its two charges isn't. At a charge of +1 the defect can capture an electron from the conduction-band bottom, which frees 2.91 eV. The atoms then move, by 2.1 amu^½ Å in mass-weighted distance, and give 0.92 eV to phonons, so the emission peaks at 1.98 eV. Of that relaxation, 0.26 eV is the correction for the cell's size, mostly for the ions' polarisation beyond it. The motion and its forces are only those within the cell. By the forces that set off that motion, the phonons' mean energy is 58 meV, and so the Huang–Rhys factor is 16. That makes the band 0.54 eV wide at half its height in the cold, and 0.60 eV at 300 K. The two states' parabolas cross 1.1 eV up, which is the classical barrier to capture without light. Any error in HSE06's gap passes into these energies.", "Spin–orbit coupling is left out, and could move a level in the 6p shell of Pb by half an eV or more, though hardly one in its 6s shell.", "At a charge of +4, but for the move of the valence-band top to HSE06's, holes are bound hardly more deeply than in the perfect crystal, if at all, and may lie on the host. So that charge isn't counted. At a charge of +3, but for the move of the valence-band top to HSE06's, holes are bound hardly more deeply than in the perfect crystal, if at all, and may lie on the host. So that charge isn't counted. At a charge of +1, but for the move of the valence-band top to HSE06's, holes are bound hardly more deeply than in the perfect crystal, if at all, and may lie on the host. So that charge isn't counted. Whether a charge more positive than 0 is stable isn't known, since that turns on an energy that this method can't give.", "These numbers aren't settled, and are only for information. With the Fermi level at the valence-band top, the formation energy came out at −0.33 eV at a charge of +4, −0.01 eV at +3, 0.71 eV at +2 and 1.38 eV at +1. Counted from the valence-band top, the runs put the level (+4/+3) at 0.32 eV, the level (+3/+1) at 0.69 eV and the level (+1/0) at 0.72 eV.", "O₂ is taken as no richer than at 1000 K and 1 bar, and all else is at 0 K.", "The level (0/−2) lies inside r²SCAN's own conduction band, and would leave the gap if it moved with that edge to HSE06's. In such a compound of Ti, HSE06's gap may be too wide as well as too narrow, and the levels' depths err with it. The edges' error also passes into the formation energies of charged states, and of those with a shallow or localised carrier.", "The chemical potentials rest on energies at 0 K in r²SCAN, by our DFT code, of the elements, the host and any competing phases, each relaxed within its symmetry and searched for lower magnetic states in small cells. Those phases were picked from lists of known and predicted crystals by earlier calculations and learned potentials' estimates, so one may have been missed. Unmeasured cells that seem to be only the host with a little of the guest weren't counted.", "Between the charges +4 and +3 this Pb's Bader charge changes by only 0.01 e, so the carriers that make that difference probably lie mostly on the host's atoms.", "Between the charges +3 and +1 this Pb's Bader charge changes by only 0.07 e, so the carriers that make that difference probably lie mostly on the host's atoms.", "Between the charges +1 and 0 this Pb's Bader charge changes by only 0.03 e, so the carriers that make that difference probably lie mostly on the host's atoms."], "on HSE06": ["Our DFT code then relaxed the perfect cell and eight of the defect's structures in HSE06, on the same lattice. The perfect cell's atoms moved by up to 0.01 Å, which gained 0.06 eV, and the defect's structures were given the same moves beforehand. The valence-band top and the gap of 3.67 eV are HSE06's by our DFT code for the crystal's own cell, whose atoms were relaxed likewise, but on a k-mesh and with its symmetry kept. That widened the gap by 0.04 eV.", "The study in r²SCAN has these doubts. At a charge of +4, but for the move of the valence-band top to HSE06's, holes are bound hardly more deeply than in the perfect crystal, if at all, and may lie on the host. So that charge isn't counted. At a charge of +3, but for the move of the valence-band top to HSE06's, holes are bound hardly more deeply than in the perfect crystal, if at all, and may lie on the host. So that charge isn't counted. At a charge of +1, but for the move of the valence-band top to HSE06's, holes are bound hardly more deeply than in the perfect crystal, if at all, and may lie on the host. So that charge isn't counted. Whether a charge more positive than 0 is stable isn't known, since that turns on an energy that this method can't give. The hybrid started only from its structures, so a level beside a charge of +4, +3 and +1 isn't settled here either.", "At a charge of +4, some of the holes are in a bond between the host's own O atoms. In HSE06 the lowest such bond that we found in the perfect crystal, calculated likewise, has its own level (+2/0) 0.83 eV above the valence-band top. The defect's state in HSE06 lies 0.18 eV higher than it would with such holes in such bonds far away, so they are taken as the host's, and that method counts no charge from +4 up. Whether a charge more positive than +3 is stable isn't known.", "At each structure's end our DFT code searched for a lower electronic state, with the net spin free. The atoms were held in that search, so it can miss a state that is lower only once they have moved. For the states that count it found none more than 0.03 eV lower.", "With r²SCAN, VASP also relaxed the states that are stable or nearly so in a larger supercell, of 144 atoms whose images lie 12.2 Å apart, and corrected them likewise. That changed their energies by +0.20 eV at +4, +0.01 eV at +3, −0.03 eV at +2, −0.03 eV at +1, −0.03 eV at 0, −0.01 eV at −1 and +0.05 eV at −2. HSE06 wasn't run in that cell, and its energies at those charges are given the same changes. A still larger cell might move a level by up to as much again, either way. Any other charge takes the change of the nearest one that was repeated without a trapped carrier. Where its own hole is spread and not trapped, that state takes the change of the one without it.", "As the Fermi level rises through the gap, the defect's charge seems to go from +4 to +3, then 0, then −2. (+4/+3) isn't settled, and came out 0.46 eV above the valence-band top and 3.21 eV below the conduction-band bottom. (+3/0) isn't settled, and came out 0.94 eV above the valence-band top and 2.74 eV below the conduction-band bottom. It takes more than one electron at once (negative U), and there the charge +2 lies 0.08 eV higher and +1 lies 0.16 eV higher. (0/−2) lies 3.42 eV above the valence-band top and 0.25 eV below the conduction-band bottom. It takes more than one electron at once (negative U), and there the charge −1 lies 0.27 eV higher.", "Counting from the valence-band top, the study from r²SCAN's energies, in HSE06's gap of 3.63 eV on r²SCAN's structure, has (+4/+3) at 0.32 eV; (+3/+1) at 0.69 eV; (+1/0) at 0.72 eV; (0/−2) at 3.32 eV. Not all of that study's levels are settled.", "At a charge of 0, it has 6 O at 2.08 to 2.14 Å, where Ti had 6 O at 1.94 to 1.97 Å. At a charge of −2, it has 6 O at 2.23 to 2.40 Å, where Ti had 6 O at 1.94 to 1.97 Å. At a charge of +3, with one unpaired electron and 90% of the atoms' spin on two O, it has 5 O at 2.03 to 2.08 Å, where Ti had 6 O at 1.94 to 1.97 Å (of which 1 O is now 2.85 Å away), and one O atom has moved 1.4 Å away from the defect's site, and two O have formed a bond of 1.30 Å. At a charge of +4, it has 5 O at 2.02 to 2.29 Å, where Ti had 6 O at 1.94 to 1.97 Å (of which 1 O is now 2.65 Å away), and one O atom has moved 1.4 Å off its site, and two O have formed a bond of 1.40 Å.", "The defect's own relaxation in HSE06 gained 0.19 eV at +4, 0.19 eV at +3, 0.10 eV at +2, 0.05 eV at +1, 0.02 eV at 0, 0.04 eV at −1 and 0.07 eV at −2.", "The following capture's numbers are only for information, and aren't settled, since one of its two states isn't counted as stable. At a charge of +3 the defect can capture an electron from the conduction-band bottom, which frees 2.66 eV. The atoms then move, by 3.6 amu^½ Å in mass-weighted distance, and give 1.52 eV to phonons, so the emission peaks at 1.14 eV. Of that relaxation, 0.26 eV is the correction for the cell's size, mostly for the ions' polarisation beyond it. The motion and its forces are only those within the cell. By the forces that set off that motion, the phonons' mean energy is 88 meV, and so the Huang–Rhys factor is 17. That makes the band 0.86 eV wide at half its height in the cold, and 0.89 eV at 300 K. The two states' parabolas cross 0.21 eV up, which is the classical barrier to capture without light. Any error in HSE06's gap passes into these energies. This capture is at the level (+3/+2), 1.01 eV above the valence-band top and 2.66 eV below the conduction-band bottom. That isn't among the levels above, since the state at a charge of +2 misses being stable by 0.08 eV where it comes nearest. In that state, it has 6 O at 2.03 to 2.41 Å, where Ti had 6 O at 1.94 to 1.97 Å, and one O atom has moved 0.9 Å off its site, and two O have formed a bond of 1.44 Å.", "Spin–orbit coupling is left out, and could move a level in the 6p shell of Pb by half an eV or more, though hardly one in its 6s shell. That near the conduction-band bottom, and at so high a charge, (0/−2) may not lie in the gap at all, given the error of the correction for the cell's size.", "In such a compound of Ti, HSE06's gap may be too wide as well as too narrow, and the levels' depths err with it.", "The search can miss holes that are trapped on separate anions, and the hybrid was given a further start for them only where its notes say so, on one choice of atoms. So a state with several holes may lie lower than any here, by some tenths of an eV or more, which would move or add levels on the valence band's side.", "At a charge of +3, some of the holes are in a bond between the host's own O atoms. In HSE06 the lowest such bond that we found in the perfect crystal, calculated likewise, has its own level (+2/0) 0.83 eV above the valence-band top."], "on DD-RSH-CAM": ["Our DFT code then relaxed the perfect cell and eight of the defect's structures in DD-RSH-CAM, on the same lattice. The perfect cell's atoms moved by up to 0.02 Å, which gained 0.19 eV, and the defect's structures were given the same moves beforehand. The valence-band top and the gap of 4.66 eV are DD-RSH-CAM's by our DFT code for the crystal's own cell, whose atoms were relaxed likewise, but on a k-mesh and with its symmetry kept. That widened the gap by 0.09 eV. DD-RSH-CAM's share of exact exchange falls from 100% at short range to 17% at long range, which is the inverse of the crystal's electronic permittivity, and is half way between at 0.3 Å. Where a band edge is made of d levels whose shell isn't full, DD-RSH-CAM's gap can be far too wide: by 1 to 3 eV in the monoxides from MnO to NiO (Liu et al., 2020, J. Phys.: Condens. Matter 32, 015502). In our tests it is 0.7 eV too wide in TiO₂, whose shell is empty, and in LiCoO₂, whose cobalt has no moment, it is 6.5 eV where HSE06 gives 4.2.", "The study in r²SCAN has these doubts. At a charge of +4, but for the move of the valence-band top to HSE06's, holes are bound hardly more deeply than in the perfect crystal, if at all, and may lie on the host. So that charge isn't counted. At a charge of +3, but for the move of the valence-band top to HSE06's, holes are bound hardly more deeply than in the perfect crystal, if at all, and may lie on the host. So that charge isn't counted. At a charge of +1, but for the move of the valence-band top to HSE06's, holes are bound hardly more deeply than in the perfect crystal, if at all, and may lie on the host. So that charge isn't counted. Whether a charge more positive than 0 is stable isn't known, since that turns on an energy that this method can't give. The hybrid started only from its structures, so a level beside a charge of +4, +3 and +1 isn't settled here either.", "At a charge of +4, some of the holes are in a bond between the host's own O atoms. In DD-RSH-CAM the lowest such bond that we found in the perfect crystal, calculated likewise, has its own level (+2/0) 1.30 eV above the valence-band top. The defect's state in DD-RSH-CAM lies 0.17 eV higher than it would with such holes in such bonds far away, so they are taken as the host's, and that method counts no charge from +4 up. Whether a charge more positive than +3 is stable isn't known.", "At each structure's end our DFT code searched for a lower electronic state, with the net spin free. The atoms were held in that search, so it can miss a state that is lower only once they have moved. For the states that count it found none more than 0.03 eV lower.", "With r²SCAN, VASP also relaxed the states that are stable or nearly so in a larger supercell, of 144 atoms whose images lie 12.2 Å apart, and corrected them likewise. That changed their energies by +0.20 eV at +4, +0.01 eV at +3, −0.03 eV at +2, −0.03 eV at +1, −0.03 eV at 0, −0.01 eV at −1 and +0.05 eV at −2. DD-RSH-CAM wasn't run in that cell, and its energies at those charges are given the same changes. A still larger cell might move a level by up to as much again, either way. Any other charge takes the change of the nearest one that was repeated without a trapped carrier. Where its own hole is spread and not trapped, that state takes the change of the one without it.", "As the Fermi level rises through the gap, the defect's charge seems to go from +4 to +3, then +1, then 0, then −2. (+4/+3) isn't settled, and came out 0.78 eV above the valence-band top and 3.88 eV below the conduction-band bottom. (+3/+1) isn't settled, and came out 1.44 eV above the valence-band top and 3.22 eV below the conduction-band bottom. It takes more than one electron at once (negative U), and there the charge +2 lies 0.21 eV higher. (+1/0) isn't settled, and came out 1.51 eV above the valence-band top and 3.15 eV below the conduction-band bottom. (0/−2) lies 4.06 eV above the valence-band top and 0.60 eV below the conduction-band bottom. It takes more than one electron at once (negative U), and there the charge −1 lies 0.29 eV higher.", "Counting from the valence-band top, the study from r²SCAN's energies, in HSE06's gap of 3.6 eV, has (+4/+3) at 0.32 eV; (+3/+1) at 0.69 eV; (+1/0) at 0.72 eV; (0/−2) at 3.32 eV. That puts (+4/+3) 3.31 eV, (+3/+1) 2.94 eV, (+1/0) 2.91 eV and (0/−2) 0.32 eV below HSE06's conduction-band bottom. Not all of that study's levels are settled.", "At a charge of 0, it has 6 O at 2.08 to 2.12 Å, where Ti had 6 O at 1.94 to 1.96 Å. At a charge of +1, with one unpaired electron and 84% of the atoms' spin on one O, it has 6 O at 2.07 to 2.27 Å, where Ti had 6 O at 1.94 to 1.96 Å. At a charge of −2, it has 6 O at 2.24 to 2.39 Å, where Ti had 6 O at 1.94 to 1.96 Å. At a charge of +3, with one unpaired electron and 92% of the atoms' spin on two O, it has 5 O at 2.01 to 2.08 Å, where Ti had 6 O at 1.94 to 1.96 Å (of which 1 O is now 2.94 Å away), and one O atom has moved 1.4 Å away from the defect's site, and two O have formed a bond of 1.28 Å. At a charge of +4, it has 5 O at 2.01 to 2.30 Å, where Ti had 6 O at 1.94 to 1.96 Å (of which 1 O is now 2.65 Å away), and one O atom has moved 1.4 Å off its site, and two O have formed a bond of 1.39 Å.", "At a charge of +2 it can rearrange, but the best such structure that was found misses being stable by 0.21 eV where it comes nearest: it has 6 O at 2.02 to 2.44 Å, where Ti had 6 O at 1.94 to 1.96 Å, and one O atom has moved 1.0 Å off its site, and two O have formed a bond of 1.43 Å.", "The defect's own relaxation in DD-RSH-CAM gained 0.40 eV at +4, 0.36 eV at +3, 0.21 eV at +2, 0.10 eV at +1, 0.03 eV at 0, 0.07 eV at −1 and 0.12 eV at −2.", "The following capture's numbers are only for information, and aren't settled, since one of its two states isn't counted as stable. At a charge of +3 the defect can capture an electron from the conduction-band bottom, which frees 3.02 eV. The atoms then move, by 3.9 amu^½ Å in mass-weighted distance, and give 1.70 eV to phonons, so the emission peaks at 1.32 eV. Of that relaxation, 0.29 eV is the correction for the cell's size, mostly for the ions' polarisation beyond it. The motion and its forces are only those within the cell. By the forces that set off that motion, the phonons' mean energy is 93 meV, and so the Huang–Rhys factor is 18. That makes the band 0.93 eV wide at half its height in the cold, and 0.96 eV at 300 K. The two states' parabolas cross 0.26 eV up, which is the classical barrier to capture without light. Any error in DD-RSH-CAM's gap passes into these energies. This capture is at the level (+3/+2), 1.64 eV above the valence-band top and 3.02 eV below the conduction-band bottom. That isn't among the levels above, since the state at a charge of +2 misses being stable by 0.21 eV where it comes nearest. In that state, it has 6 O at 2.02 to 2.44 Å, where Ti had 6 O at 1.94 to 1.96 Å, and one O atom has moved 1.0 Å off its site, and two O have formed a bond of 1.43 Å.", "Spin–orbit coupling is left out, and could move a level in the 6p shell of Pb by half an eV or more, though hardly one in its 6s shell.", "The search can miss holes that are trapped on separate anions, and the hybrid was given a further start for them only where its notes say so, on one choice of atoms. So a state with several holes may lie lower than any here, by some tenths of an eV or more, which would move or add levels on the valence band's side.", "At a charge of +3, some of the holes are in a bond between the host's own O atoms. In DD-RSH-CAM the lowest such bond that we found in the perfect crystal, calculated likewise, has its own level (+2/0) 1.30 eV above the valence-band top."]}, "run_times": ["HSE06 single point, with a search for lower states, in our DFT code, 2 runs (72 atoms): 236 to 349 s each on 8 vCPUs (AMD EPYC).", "HSE06 relaxation, with a search for lower states, in our DFT code, 9 runs (72 atoms): 170 to 1,810 s each on 8 vCPUs (AMD EPYC, Intel Xeon).", "HSE06 band edges of the host in our DFT code (6 atoms): 8 s on 16 vCPUs (AMD EPYC).", "HSE06 relaxation of the host's own cell in our DFT code (6 atoms): 70 s on 8 vCPUs (Intel Xeon).", "HSE06 band edges of the host in our DFT code (6 atoms): 18 s on 8 vCPUs (AMD EPYC).", "DD-RSH-CAM single point, with a search for lower states, in our DFT code, 2 runs (72 atoms): 203 to 396 s each on 8 vCPUs (AMD EPYC).", "DD-RSH-CAM relaxation, with a search for lower states, in our DFT code, 9 runs (72 atoms): 197 to 3,040 s each on 8 vCPUs (AMD EPYC, Intel Xeon).", "DD-RSH-CAM band edges of the host in our DFT code (6 atoms): 13 s on 16 vCPUs (AMD EPYC).", "DD-RSH-CAM relaxation of the host's own cell in our DFT code (6 atoms): 35 s on 8 vCPUs (AMD EPYC).", "DD-RSH-CAM band edges of the host in our DFT code (6 atoms): 32 s on 8 vCPUs (AMD EPYC).", "HSE06 single point of a reference in our DFT code, 2 runs (1 to 2 atoms): 18 to 37 s each on 8 vCPUs (AMD EPYC).", "r²SCAN single point, with a search for lower states, in our DFT code, 6 runs (72 atoms): 30 to 138 s each on 8 vCPUs (AMD EPYC, Intel Xeon).", "r²SCAN single point of a reference in our DFT code, 2 runs (1 to 2 atoms): 4 to 6 s each on 8 vCPUs (AMD EPYC).", "G₀W₀ of the host in our DFT code (6 atoms): 8 s on 16 vCPUs (AMD EPYC).", "G₀W₀ of a doped supercell in our DFT code, 2 runs (72 atoms): 133 to 158 s each on 16 vCPUs (Intel Xeon)."]}